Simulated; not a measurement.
{"formula": "GdScO3", "space_group": "P6_3/mmc", "property": "electric field gradients and quadrupole couplings", "method": {"name": "r²SCAN", "program": "dft", "known_error": "In our tests on 74 crystals, none a known magnet or with a U, 83 quadrupole couplings lay typically 10% from the measured ones, but small ones can be far off, and in four salts with nearly degenerate d orbitals Fe's Mössbauer splittings were mostly 1.6 to 3 times too large."}, "notes": ["The gradients are for atoms at rest. Vzz is the tensor's principal value of largest size. A coupling is the size of eQVzz/h, for the isotope's tabulated quadrupole moment Q (Stone, IAEA, INDC(NDS)-0833, 2021). A site's number counts its element's sites in the structure's order.", "Spin–orbit coupling is left out, which can move the gradients at and beside Gd. In our tests it moved some heavy elements' by next to nothing, and Bi's in Bi₂Se₃ by over half.", "The gradient at Gd is less sure than the known error says: in our tests on three metals, Gd's was 0.4 to 1.6 times the measured one.", "The gradients are those of the magnetic state, whose order, uneven filling of the orbitals or slight distortion can give a site a gradient or an asymmetry that the structure's symmetry forbids. Where it makes a site's atoms differ, the largest is given. An NQR line leaves out the hyperfine field of that order, which would split it.", "The remaining notes are on the crystal's structure and ground state.", "The gap in r²SCAN is typically 20 to 30% too narrow, by our tests.", "r²SCAN can choose the wrong magnetic order, or give one to a crystal that really has none."], "structure": {"cell": {"a": 3.611, "c": 12.298}, "sites": [["Gd", "2a", 0, 0, 0], ["Sc", "2c", "1/3", "2/3", 0.25], ["O", "2b", 0, 0, 0.25], ["O", "4f", "1/3", "2/3", 0.0836]], "relaxed_in": "r²SCAN", "starting_structure": "a calculated one from the Alexandria database"}, "values": {"sites": {"Gd": {"Vzz_1e21_V_per_m2": 24.8, "asymmetry": 0.0, "isotope": "155Gd", "quadrupole_coupling_size_MHz": 762, "highest_NQR_line_MHz": 381}, "Sc": {"Vzz_1e21_V_per_m2": -6.78, "asymmetry": 0.0, "Vzz_axis": "along c (towards a neighbouring O)", "isotope": "45Sc", "quadrupole_coupling_size_MHz": 36.1, "highest_NQR_line_MHz": 7.73}, "O1": {"Vzz_1e21_V_per_m2": -2.64, "asymmetry": 0.0, "isotope": "17O", "quadrupole_coupling_size_MHz": 1.64, "highest_NQR_line_MHz": 0.491}, "O2": {"Vzz_1e21_V_per_m2": -0.76, "asymmetry": 0.01, "isotope": "17O", "quadrupole_coupling_size_MHz": 0.468, "highest_NQR_line_MHz": 0.14}}}, "ground_state": {"method": "r²SCAN", "program": "dft", "energy_above_hull_meV_per_atom": 42, "magnetic_order": "antiferromagnetic"}, "notes_on_the_results": {"notes": ["The remaining notes are on the crystal's structure and ground state.", "The crystal lies 42 meV per atom above another structure of this formula, a measured one (COD 1539552) in space group Pnma."]}, "run_times": {"this_property": ["r²SCAN single point with electric field gradients (20 atoms, 150 k-points, spin-polarised): 18 s on 16 vCPUs (AMD EPYC)."]}}